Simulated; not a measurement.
{"property": "how strain changes a hop's barrier", "host": "θ-Al2O3", "formula": "Al2O3", "defect": "an interstitial W", "symbol": "W_i", "method": "Plane-wave PAW DFT, in a supercell of 190 sites with one k-point away from Γ, Gaussian smearing of 0.01 eV and no symmetry, at 0 K and without vibrations, dispersion or spin–orbit coupling. The starts are the lowest form and the highest saddle of the lowest path for long-range travel that a search with elastic bands had found in r²SCAN, without strain and with an older build. r²SCAN relaxed the atoms to 0.005 eV/Å without strain, and to 0.01 at each strain of the series. The saddle, to twice those forces, came from a minimum-mode search that tested its curvature and order once but not its ends, and was mostly followed by relaxations across that mode and our own Newton steps along it. HSE06 and PBEsol each moved the atoms again, without strain. Each method has its own lattice and elastic constants, and its cutoff's middle is 570 eV in r²SCAN, 510 eV in HSE06 and 510 eV in PBEsol. Each relaxed cell was searched for lower electronic states, with an open shell's net spin held. A strained one starts from the unstrained structure and magnetic order, so another form may come lower under strain. Dipoles come from the stress less the perfect supercell's, averaged over the defect's own symmetry. Charged formation energies have Kumagai and Oba's correction, with r²SCAN's static permittivity and its slope in the strain. Their dipoles take the band edge's own slope, in place of the program's estimated offset. A barrier is a plain difference of energies.", "known_error": "This kind missed its check against measurements. The main methods missed five measured migration volumes, all small, by 93% of their mean size on average. Only one was in a host with a gap, germanium, where r²SCAN has the right sign but over twice the size. No saddle's anisotropy was checked. A migration volume can depend on the supercell's size, mostly in oxides and Ge. In r²SCAN a larger supercell changed 13 of 77 migration volumes by over 10% and 0.5 Å³, with a median of 19% among those. Ten of them were among the 32 in oxides, and two among the five in Ge.", "definitions": "Strain and stress are positive in tension. The conventional cell's a lies along x and its b in the plane of x and y, and tensors are listed as xx, yy, zz, yz, xz and xy. The elastic dipole is minus the formation energy's slope in the strain, with the atoms' chemical potentials fixed. The relaxation volume is that energy's slope in the pressure, where 1 Å³ is 6.24 meV/GPa. It's the crystal's change of volume at a fixed number of sites. An atom's listed neighbours are only its nearest, and may leave out bonds that are over about a tenth longer. A charged defect's values depend on where its electrons go, and have the Fermi level tied to the valence band's top unless they name the conduction band. Where a strain splits either edge, dipoles and slopes take its mean. The barrier is the saddle's energy over the lowest form's, which needn't lie beside it, and leaves out the defect's formation. The migration dipole is the saddle's less the mean over the lowest form's orientations, and a positive migration volume means that pressure raises the barrier. Under biaxial strain the crystal is a film on the named plane with a free face, and under uniaxial stress a bar along the named direction with free sides, both by linear elasticity.", "notes": ["In its lowest form the added W has taken a site of Al, and the lattice nearby has made room for the Al that it ousted.", "Another form lay within 0.15 eV of the lowest, and could fall below it under strain.", "This charge needn't be the stable one at a given Fermi level.", "Without strain, one such path runs only along one line, or any equivalent one, and the search found none as low that spreads further.", "All the methods share a supercell and k-point that needn't have the host's symmetry. Where an unpaired electron has nearly equal orbitals to choose from, that can pick one or turn the dipole.", "At a biaxial strain of -2% in r²SCAN, the lowest form may have changed its form, as an atom moved 0.57 Å."], "host_crystal": {"space_group": "C2/m", "a_b_c_Å": {"r²SCAN": [11.809, 2.91, 5.621], "HSE06": [11.802, 2.908, 5.615], "PBEsol": [11.814, 2.919, 5.635]}, "β_in_r²SCAN_degrees": 104.1, "volume_per_atom_Å3": {"r²SCAN": 9.37, "HSE06": 9.35, "PBEsol": 9.42}, "bulk_modulus_GPa": {"r²SCAN": 203, "HSE06": 203, "PBEsol": 190}, "elastic_constants_in_r²SCAN_GPa": {"C11": 298, "C12": 123, "C13": 147, "C15": -30, "C22": 428, "C23": 71, "C25": 16, "C33": 444, "C35": 17, "C44": 83, "C46": 23, "C55": 113, "C66": 133}, "band_gap_eV": {"r²SCAN": 5.57, "HSE06": 6.6, "PBEsol": 4.55}, "gap_under_pressure_meV_per_GPa": {"r²SCAN": 44.9, "HSE06": 45.4, "PBEsol": 44.9}}, "lowest_form": {"charge": 2, "net_spin_μB": 2, "structure_in_r²SCAN": {"point_group_within_0.04_Å": "1", "in_words": "One W has 6 O at 2.05 to 2.16 Å, 1 Al at 2.70 Å and 1 Al at 2.93 Å, and lies 0.26 Å from a site of Al, which in the perfect crystal has 6 neighbours at a mean 1.93 Å. One Al lies between the sites, with 4 O at 1.71 to 1.82 Å. One O has 3 Al at 1.74 to 1.89 Å and 1 W at 2.13 Å, and lies 0.49 Å from a site of O, which in the perfect crystal has 3 neighbours at a mean 1.83 Å. A site of Al, which in the perfect crystal has 4 neighbours at a mean 1.76 Å, is empty, with 1 O at 1.57 Å and 3 O at 1.84 to 1.97 Å from its middle. In all, the count of empty sites is 1, and that of guests and atoms off their own sites 4. The host's other largest moves are Al by 0.42 Å and O by 0.31 Å. The largest moments, in μB, are 1.56 on W and 0.10 on O.", "nearest_atoms_Å": ["W 0.12 -1.16 1.66", "Al -1.30 0.30 -0.69", "O -0.04 0.61 0.47", "Al 1.40 0.02 -0.40", "O -1.27 1.83 -1.45", "O -1.20 -1.27 -1.37", "O 1.24 0.17 -2.21", "O -3.12 0.28 -0.54", "Al -0.15 1.86 1.88", "O 0.25 -2.89 0.56", "O 1.92 -1.26 2.67", "O -1.98 -1.14 1.29", "O -0.22 0.35 3.14", "O -0.19 -2.71 3.13", "Al 3.24 0.20 -1.96", "Al 3.02 -1.21 1.23"]}, "Bader_charges_and_volumes_in_r²SCAN": "W +1.33 e and 15.2 Å³; Al +2.57 e and 3.2 Å³; O -1.70 e and 11.3 Å³; the perfect host's Al +2.59 e and 3.3 Å³; the perfect host's O -1.73 e and 13.4 Å³", "elastic_dipole_eV": {"r²SCAN": [28.9, 26.7, 27.6, 2.0, 3.2, -6.1], "HSE06": [29.0, 25.9, 27.3, 2.1, 3.4, -6.2], "PBEsol": [26.3, 22.4, 26.1, 2.1, 2.7, -5.9]}, "relaxation_volume_Å3": {"r²SCAN": 22.0, "HSE06": 21.9, "PBEsol": 21.3}, "relaxation_volume_with_the_Fermi_level_at_the_conduction_band_Å3": {"r²SCAN": 36.4, "HSE06": 36.4, "PBEsol": 35.6}}, "saddle": {"charge": 2, "net_spin_μB": 2, "structure_in_r²SCAN": {"point_group_within_0.04_Å": "1", "in_words": "One W lies between the sites, with 2 O at 2.00 Å, 4 O at 2.23 to 2.33 Å, 2 Al at 2.43 to 2.47 Å, 2 Al at 2.65 to 2.73 Å and 1 Al at 2.88 Å. One O has 3 Al at 1.83 to 1.98 Å and 1 W at 2.00 Å, and lies 0.56 Å from a site of O, which in the perfect crystal has 3 neighbours at a mean 1.83 Å. The host's other largest moves are Al by 0.57 Å, O by 0.43 Å, O by 0.35 Å and Al by 0.31 Å. The largest moments, in μB, are 1.43 on W, 0.11 on O and 0.11 on O.", "nearest_atoms_Å": ["O 0.85 0.37 -0.38", "W -0.85 -0.37 0.38", "Al 1.28 0.23 1.39", "Al 0.76 1.82 -1.52", "Al 0.84 -1.20 -1.59", "O -2.52 -1.32 0.95", "O -0.65 0.13 2.55", "O -2.06 1.48 0.88", "O -1.18 -1.04 -1.82", "O 0.25 -2.34 -0.19", "Al -2.79 -1.21 -0.89", "Al -2.64 0.23 2.25", "Al -2.50 1.64 -0.86"]}, "Bader_charges_and_volumes_in_r²SCAN": "W +1.11 e and 14.5 Å³; O -1.62 e and 10.8 Å³", "elastic_dipole_eV": {"r²SCAN": [33.3, 18.1, 20.0, -2.1, -1.1, 8.4], "HSE06": [32.5, 18.5, 19.0, -1.8, -0.1, 8.7], "PBEsol": [30.4, 17.0, 19.0, -2.3, -0.1, 8.1]}, "relaxation_volume_Å3": {"r²SCAN": 19.7, "HSE06": 19.5, "PBEsol": 19.8}, "relaxation_volume_with_the_Fermi_level_at_the_conduction_band_Å3": {"r²SCAN": 34.1, "HSE06": 34.0, "PBEsol": 34.2}}, "hop": {"largest_moves_between_its_ends": "W by (-0.3, -1.4, -0.7) Å, Al by (-1.0, -0.1, 0.3) Å and Al by (-1.0, -0.1, 0.3) Å", "barrier_eV": {"r²SCAN": 1.16, "HSE06": 1.18, "PBEsol": 1.1}, "migration_dipole_eV": {"r²SCAN": [4.4, -8.6, -7.5, -2.1, -4.3, 8.4], "HSE06": [3.5, -7.3, -8.3, -1.8, -3.5, 8.7], "PBEsol": [4.2, -5.4, -7.1, -2.3, -2.8, 8.1]}, "migration_volume_Å3": {"r²SCAN": -2.3, "HSE06": -2.4, "PBEsol": -1.4}, "slopes_of_the_barrier": {"meV_per_%_of_biaxial_strain": {"(0 0 1)": {"r²SCAN": 13, "HSE06": 3, "PBEsol": -20}}, "meV_per_%_of_strain_under_uniaxial_stress": {"[1 0 0]": {"r²SCAN": -73, "HSE06": -67, "PBEsol": -67}}}, "classical_rates_with_an_assumed_prefactor_of_1e13_per_s": {"at_400_°C": {"log10_of_hops_per_s": {"r²SCAN": 4.3, "HSE06": 4.1, "PBEsol": 4.8}, "factor_at_1_GPa_of_pressure": {"r²SCAN": 1.3, "HSE06": 1.3, "PBEsol": 1.2}, "range_of_the_methods_in_decades": 0.6}}}, "agreement_of_the_methods": "Each of the defect's volumes and slopes has 3 methods. Of the 7 that aren't close to zero, they differ on the sign of 1 (the biaxial slope for the barrier on (0 0 1)), and their range is a median 4% of the largest size.", "series_in_r²SCAN": {"hydrostatic_pressure": {"volume_change_%": [-1.5, 0.0, 1.5], "pressure_GPa": [3.14, 0.0, -2.97], "lowest_form": {"mean_distance_from_W_to_its_6_nearest_O_Å": [2.107, 2.114, 2.122]}, "saddle": {"mean_distance_from_W_to_its_3_nearest_O_Å": [2.072, 2.079, 2.087]}, "barrier_eV": [1.119, 1.162, 1.206]}, "biaxial_strain_on_(0 0 1)": {"strain_%": [-2.0, -1.0, 0.0, 1.0, 2.0], "stress_GPa": [-8.51, -4.3, 0.0, 4.27, 8.45], "volume_change_per_unit_strain": 1.5, "lowest_form": {"mean_distance_from_W_to_its_6_nearest_O_Å": [2.116, 2.109, 2.114, 2.124, 2.137]}, "saddle": {"mean_distance_from_W_to_its_3_nearest_O_Å": [2.066, 2.073, 2.079, 2.086, 2.092]}, "barrier_eV": [1.412, 1.191, 1.162, 1.198, 1.27]}, "uniaxial_stress_along_[1 0 0]": {"strain_%": [-1.0, 0.0, 1.0], "stress_GPa": [-2.09, 0.0, 2.14], "volume_change_per_unit_strain": 0.45, "lowest_form": {"mean_distance_from_W_to_its_6_nearest_O_Å": [2.111, 2.114, 2.118]}, "saddle": {"mean_distance_from_W_to_its_3_nearest_O_Å": [2.078, 2.079, 2.08]}, "barrier_eV": [1.242, 1.162, 1.096]}}, "run_times": ["r²SCAN relaxation and search for lower states of the perfect supercell, in the DFT code (190 atoms): 121 s on 8 vCPUs (AMD EPYC).", "r²SCAN relaxation and search for lower states, in the DFT code, 2 runs (191 atoms): 321 to 498 s each on 8 vCPUs (AMD EPYC, Intel Xeon).", "r²SCAN relaxations and searches for lower states under strain of the perfect supercell, in the DFT code, 3 runs (190 atoms): 175 to 450 s each on 8 vCPUs (AMD EPYC).", "r²SCAN relaxations and searches for lower states under strain, in the DFT code (191 atoms): 2,425 s on 8 vCPUs (Intel Xeon).", "r²SCAN saddle search and search for lower states, in the DFT code (191 atoms): 1,229 s on 8 vCPUs (AMD EPYC).", "r²SCAN saddle searches and searches for lower states under strain, in the DFT code (191 atoms): 4,983 s on 8 vCPUs (Intel Xeon).", "HSE06 relaxation and search for lower states of the perfect supercell, in the DFT code (190 atoms): 25 s on one H200.", "HSE06 relaxation and search for lower states, in the DFT code (191 atoms): 30 s on one H100.", "HSE06 saddle search and search for lower states, in the DFT code (191 atoms): 64 s on one H100.", "PBEsol relaxation and search for lower states of the perfect supercell, in the DFT code (190 atoms): 55 s on 8 vCPUs (AMD EPYC).", "PBEsol relaxation and search for lower states, in the DFT code (191 atoms): 182 s on 8 vCPUs (AMD EPYC).", "PBEsol saddle search and search for lower states, in the DFT code (191 atoms): 355 s on 8 vCPUs (Intel Xeon)."]}